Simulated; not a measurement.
{"formula": "RbCdAsCl6", "space_group": "P312", "property": "effective masses", "method": {"name": "r²SCAN+rVV10 without spin–orbit coupling or phonons, as the bare bands' conductivity masses, averaged over each edge's carriers at 300 K", "program": "The DFT code and BoltzTraP2 26.3.1", "known_error": "We have no test on bands as narrow as its holes', whose masses depend strongly on the functional, and whose real carriers often hop as small polarons, while in our tests the electrons' masses of 12 semiconductors were 8% off HSE06's."}, "notes": ["A carrier's mass is the harmonic mean over directions.", "The distance to the next band is the least at one k-point, among the states within 0.1 eV of the edge.", "Coordinates of k are in the reciprocal axes of the conventional cell.", "The remaining notes are on the crystal's structure and ground state.", "The gap of a halide in r²SCAN+rVV10 is typically 25 to 35% too narrow, by our tests."], "values": {"electron_mass_mₑ": 1.8, "electron_masses_by_direction_mₑ": {"in the ab plane": 2.0, "along c": 1.4}, "electron_density_of_states_mass_mₑ": 2.6, "effective_density_of_conduction_states_at_300_K_per_cm3": 1.1e+20, "conduction_bottom_at": "near k = (0.67, −0.33, 0.22)", "distance_to_the_next_conduction_band_eV": 0.27, "hole_mass_mₑ": 21, "hole_masses_by_direction_mₑ": {"in the ab plane": 35, "along c": 12}, "hole_density_of_states_mass_mₑ": 20, "effective_density_of_valence_states_at_300_K_per_cm3": 2.3e+21, "valence_top_at": "near k = (0.14, 0.05, 0.5)", "distance_to_the_next_valence_band_eV": 0.64}, "structure": {"cell": {"a": 6.648, "c": 7.124}, "sites": [["Rb", "1a", 0, 0, 0], ["Cd", "1d", "1/3", "2/3", 0.5], ["As", "1f", "2/3", "1/3", 0.5], ["Cl", "6l", 0.3769, 0.0134, 0.2938]], "relaxed_in": "r²SCAN+rVV10", "starting_structure": "a calculated one from the Alexandria database"}, "ground_state": {"method": "r²SCAN+rVV10", "program": "dft", "energy_above_hull_meV_per_atom": 69, "magnetic_order": "none"}, "run_times": {"this_property": ["r²SCAN+rVV10 single point with band energies, 3 runs (9 atoms, 4×4×4 k-mesh): from 14 s (bands at 2 k-points) to 25 s (bands at 40 k-points) on 4 vCPUs (Intel Xeon), summing to 56 s.", "r²SCAN+rVV10 single point with band energies, 3 runs (9 atoms, 4×4×4 k-mesh): from 13 s to 25 s (both of those: bands at 320 k-points) on 16 vCPUs, summing to 58 s.", "BoltzTraP2, band interpolation and Boltzmann transport (9 atoms, 4 bands, 245 irreducible k-points): 3 s on 4 vCPUs (Intel Xeon).", "Together these used 19 vCPU-minutes."]}}